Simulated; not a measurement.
{"formula": "Y2MoO3(SeO3)3", "space_group": "P-1", "property": "doping limits", "method": {"name": "r²SCAN supercells of the charged native defects, at one k-point, corrected for their size, and set against HSE06's band edges", "program": "VASP 6.6.1, with our DFT code for the band edges and the permittivity, and pydefect 0.10.1 for the correction", "known_error": "Where two crystals' limits differed by 0.75 eV or more, the one with the lower value had reached the higher measured carrier density in 26 of 26 p-type pairs, mostly against three oxides, and 36 of 47 n-type ones, and in wide gaps the limits can be too hopeful by 0.7 eV or more."}, "notes": ["The limits are from vacancies of Y, Mo, Se and O; the vacancy of a whole SeO₃ ion; interstitial Y, Mo, Se and O; the antisites O on Y, O on Se, O on Mo, Y on O, Se on O, Se on Y, Mo on O, Mo on Y, Mo on Se, Y on Se, Y on Mo and Se on Mo. Of the sites of O, only three were calculated. Net charges are in brackets, with any spin. With its electrons paired, each is taken at its usual charges, or, if it has none, at growing charges of both signs, up to one that is too great for it, and beyond 4 only as far as its ions' full charges lead. Unpaired electrons are tried where one of those states has a level for them. A listed state needn't be the defect's stable one anywhere in the gap, and at a high charge may include carriers that the host traps beside it. No molecular ion was calculated as an interstitial. The supercell has 108 atoms, and its images lie 9.9 Å apart. There, at one mean-value k-point, away from Γ, VASP relaxed 239 defect structures with PBEsol, and then, with r²SCAN, each defect's best at each charge that it held. A relaxation stops, often at its first step in the second functional, once it is predicted to gain under 4 meV more in the first or 8 meV in the second, and that gain is counted. One that runs out of steps may have up to 50 meV left. The size correction (after Kumagai and Oba) uses a static permittivity of 9.2 to 13.0 by axis.", "A limit is the Fermi level at which the first of these native defects costs nothing, and says nothing of whether a dopant dissolves or is shallow.", "Aligned by the mean electrostatic potential, HSE06's valence-band top lies 0.60 eV below r²SCAN's, and its conduction-band bottom 0.36 eV above r²SCAN's, whose gap is 3.22 eV with the supercell's settings. HSE06 can make a gap this wide too narrow, and both limits too hopeful. In our tests the limits were up to 0.7 eV too hopeful in main-group oxides and nitrides, and the gaps fell shortest in salts, while those of titanates and a tantalate were about right. The chemical potentials are bounded by the crystal's competing phases, calculated in our DFT code with r²SCAN at 0 K, and by O₂ at 1000 K and 1 bar, with free energies from CODATA and the NIST-JANAF tables. Any lower form of its own formula is ignored.", "The remaining notes are on the crystal's structure and ground state.", "In a wide-gap oxide of Ti, V, Nb, Ta, Mo or W, the gap in r²SCAN is typically 0 to 15% below the measured edge of absorption, by our tests."], "values": {"host_band_gap_eV": 4.18, "p_type_limit_above_valence_band_eV": 1.05, "n_type_limit_below_conduction_band_eV": 0.83, "growth_for_these_limits": "the best for each doping"}, "structure": {"cell": {"a": 6.513, "b": 7.086, "c": 10.783, "alpha": 84.84, "beta": 73.19, "gamma": 86.46}, "sites": [["Y", "2i", 0.2027, 0.1825, 0.1686], ["Y", "2i", 0.2676, 0.3608, 0.4909], ["Mo", "2i", 0.2782, 0.1077, 0.7946], ["Se", "2i", 0.2026, 0.6604, 0.2167], ["Se", "2i", 0.2123, 0.8599, 0.5064], ["Se", "2i", 0.3424, 0.6368, 0.8578], ["O", "2i", 0.0402, 0.1916, 0.393], ["O", "2i", 0.0593, 0.8723, 0.1959], ["O", "2i", 0.0816, 0.6001, 0.3816], ["O", "2i", 0.1, 0.4996, 0.149], ["O", "2i", 0.1775, 0.8287, 0.8208], ["O", "2i", 0.2133, 0.1665, 0.9549], ["O", "2i", 0.2817, 0.0381, 0.5831], ["O", "2i", 0.3062, 0.3255, 0.7011], ["O", "2i", 0.3585, 0.662, 0.5403], ["O", "2i", 0.4269, 0.3453, 0.2706], ["O", "2i", 0.4499, 0.7282, 0.9617], ["O", "2i", 0.4533, 0.9752, 0.2323]], "relaxed_in": "r²SCAN", "starting_structure": "a measured one from the Crystallography Open Database"}, "ground_state": {"method": "r²SCAN", "program": "our DFT code", "energy_above_hull_meV_per_atom": 0, "magnetic_order": "none"}, "notes_on_the_results": {"notes": ["p-type limit: 1.05 eV, counted from the valence-band top into the gap. With the Fermi level there, Mo on Se (2+) costs nothing. This is in the growth that favours p-type doping most, with chemical potentials, counted from the elements at 0 K, of −9.32 eV for Y, −5.34 eV for Mo, 0.00 eV for Se and −1.10 eV for O, in equilibrium with O₂ gas at 1000 K and 1 bar, elemental Se and solid Y₂(SeO₃)₃ (structure by analogy). The limit depends on how stable solid Y₂(SeO₃)₃ really is, for which only a predicted structure was used.", "In that growth, with the Fermi level at the valence-band top, the formation energies, in the order in which the donors would pin it, are −2.09 eV for Mo on Se (2+), −1.75 eV for the O vacancy (2+), −2.40 eV for interstitial Se (4+), −0.57 eV for Se on Y (+), −3.28 eV for Se on O (6+), −1.51 eV for Mo on Y (3+), −2.24 eV for Se on O (5+, spin 1/2), −1.30 eV for Se on Y (3+), −2.37 eV for interstitial Mo (6+), −0.78 eV for the SeO₃ vacancy (2+), −1.04 eV for interstitial Se (3+, spin 1/2), −1.33 eV for Se on O (4+), −1.59 eV for interstitial Mo (5+, spin 1/2), −0.82 eV for interstitial Y (3+), −1.89 eV for Mo on O (8+), −1.52 eV for Mo on O (7+, spin 1/2), −1.11 eV for Mo on O (6+), −0.65 eV for Y on O (5+), −0.17 eV for Mo on Y (2+, spin 1/2), −0.09 eV for Se on Y (2+, spin 1/2), −0.09 eV for Se on O (3+, spin 1/2), −0.09 eV for Mo on O (5+, spin 1/2), 0.24 eV for Mo on O (4+), 0.64 eV for Y on O (4+, spin 1/2), 0.23 eV for Mo on Se (+, spin 1/2), 0.65 eV for Se on O (2+), 1.44 eV for Mo on O (3+, spin 1/2), 1.90 eV for Y on O (3+), 1.33 eV for interstitial Y (2+, spin 1/2), 0.69 eV for the O vacancy (+, spin 1/2), 4.71 eV for O on Y (3+, spin 1), 3.16 eV for Y on O (2+, spin 1/2), 3.75 eV for Mo on O (2+), 1.90 eV for Se on O (+, spin 1/2), 1.99 eV for the SeO₃ vacancy (+, spin 1/2), 5.08 eV for O on Y (2+, spin 1/2), 7.31 eV for O on Mo (2+, spin 1), 5.16 eV for Y on O (+), 5.58 eV for O on Y (+, spin 1), 6.36 eV for Mo on O (+, spin 1/2), 6.64 eV for O on Se (+, spin 1/2) and 7.70 eV for O on Mo (+, spin 1/2). Where a defect costs more at a greater charge, by these energies it never takes that charge with the Fermi level in the gap. Mo on Se (2+) has 4 O at 1.67 to 1.98 Å, where Se had 3 O at 1.67 to 1.77 Å, and lies 1.0 Å off the site, and one O atom has moved 1.9 Å off its site.", "n-type limit: 0.83 eV, counted from the conduction-band bottom into the gap. With the Fermi level there, the Y vacancy (3−) costs nothing. This is in the growth that favours n-type doping most, with chemical potentials, counted from the elements at 0 K, of −8.48 eV for Y, −4.78 eV for Mo, 0.00 eV for Se and −1.29 eV for O, in equilibrium with elemental Se, solid Y₂(SeO₃)₃ (structure by analogy) and solid Y₂MoO₄(SeO₃)₂ (structure by analogy). The limit depends on how stable solid Y₂(SeO₃)₃ and solid Y₂MoO₄(SeO₃)₂ really are, for which only a predicted structure was used.", "In that growth, with the Fermi level at the conduction-band bottom, the formation energies, in the order in which the acceptors would pin it, are −2.48 eV for the Y vacancy (3−), −1.47 eV for Se on Mo (2−), −2.62 eV for the Se vacancy (4−), −2.33 eV for the Mo vacancy (6−), −0.50 eV for interstitial O (2−), −1.06 eV for the Mo vacancy (5−, spin 1/2), −1.06 eV for O on Y (5−), −0.34 eV for the Se vacancy (3−, spin 1/2), −0.31 eV for O on Y (4−, spin 1/2), −0.06 eV for Y on Se (2−, spin 1/2), 0.10 eV for the Y vacancy (2−, spin 1/2), 0.25 eV for O on Se (5−, spin 1/2), 0.58 eV for O on Se (6−), 0.41 eV for O on Se (4−), 0.50 eV for O on Se (3−, spin 1/2), 0.54 eV for Y on Mo (3−), 0.83 eV for Se on O (4−), 0.25 eV for Y on Se (−), 0.35 eV for Se on Mo (−, spin 1/2), 1.09 eV for O on Y (3−), 4.62 eV for O on Mo (8−, spin 1), 3.56 eV for O on Mo (4−), 1.88 eV for Se on O (2−), 2.14 eV for O on Y (2−, spin 1/2), 2.23 eV for Y on Mo (2−, spin 1/2), 3.70 eV for O on Mo (3−, spin 1/2), 2.59 eV for O on Se (2−), 5.68 eV for Mo on O (4−), 1.45 eV for interstitial O (−, spin 1/2), 5.14 eV for Y on O (3−), 5.52 eV for Mo on O (3−, spin 1/2), 5.81 eV for Mo on O (2−), 5.98 eV for Y on O (2−, spin 1/2), 6.08 eV for O on Mo (2−), 3.18 eV for Se on O (−, spin 1/2), 3.78 eV for O on Se (−, spin 1/2), 4.87 eV for O on Y (−), 6.70 eV for Mo on O (−, spin 1/2), 8.32 eV for O on Mo (−, spin 1/2) and 10.37 eV for Y on O (−). Where a defect costs more at a greater charge, by these energies it never takes that charge with the Fermi level in the gap. For O on Mo (6−) and a lower form of Y on O (−) there is only a rough estimate from PBEsol, by which each would pin the Fermi level later. Around the Y vacancy (3−), its 8 nearest O (at first 2.31 to 2.47 Å away) move by 0.1 to 0.3 Å outwards.", "Interstitial Se (6+), interstitial Se (5+), O on Y (4+), O on Se (2+), O on Mo (4+) and O on Mo (3+) are left out, since each doesn't hold that charge here, and takes electrons from the valence band or from distant atoms. O on Mo (7−), O on Mo (9−) and Se on O (3−) are left out, since each doesn't hold that charge here, and gives electrons to the conduction band or to distant atoms. Whether a defect holds a charge was tested only in PBEsol or r²SCAN, so a state that is left out might be held with the Fermi level between r²SCAN's band edge and HSE06's. One of the runs for O on Se (2−) gave no usable energy, so a cheaper form may have been missed. A hole or an electron in a wide orbital that is made of a band's own states is taken to move with that band's edge from r²SCAN to HSE06. The formation energies above include that change, which is 0.60 eV for O on Se (+, spin 1/2), 0.60 eV for Se on Y (2+, spin 1/2) and 0.72 eV for Y on O (−)."]}, "run_times": {"this_property": ["Our DFT code, r²SCAN single point (36 atoms, 24 k-points): 10 s on 16 vCPUs (AMD EPYC).", "Our DFT code, HSE06 single point with band energies (36 atoms, 12 k-points, bands at 3 k-points): 4.8 min on 16 vCPUs (AMD EPYC).", "Our DFT code, r²SCAN single point with band energies (36 atoms, 48 k-points, bands at 4 k-points): 17 s on 16 vCPUs (AMD EPYC).", "Our DFT code, r²SCAN DFPT Γ-point phonons, permittivity and Born charges with their ground state (36 atoms, 24 k-points, further k-points of its own for the field's response): 2.1 min on 16 vCPUs (AMD EPYC).", "pydefect, finite-size charge corrections, 326 runs: 2 to 5 s each on 4 vCPUs, summing to 14 min.", "Its runs, timed or not, include those on the perfect crystal, and any on an element, but not those behind its hull of competing phases."]}}